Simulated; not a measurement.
{"formula": "La2NiRhO6", "space_group": "P2_1/c", "property": "relaxed structure and formation energy", "method": {"name": "r²SCAN+U (U = 2.4 eV on Ni)", "program": "dft", "known_error": "On oxides and halides with a U in our tests, it missed measured formation enthalpies by 0.03 eV per atom and volumes by 1% on average. Its competing phases and elements may have used any of our builds. Put on one zero, their energies agreed within 0.13 meV per atom in nine of ten, but about one magnetic run in fifty ended in another state."}, "notes": ["A learned potential took the relaxation's first steps, and DFT finished it. No distortion of lower symmetry was looked for, except any that an order of spins or orbitals brings, so the crystal may be unstable against one.", "The hull is built from a list of measured and predicted phases of these elements, in the same method. Most of those were relaxed by a learned potential and then loosely by DFT, which in a few left the potential's cell as it was.", "The energies of the metals with a U, and of O₂, F₂ and Cl₂, each have a shift that is fitted to measured formation enthalpies.", "A label such as O1 counts that element's sites, in the structure's order.", "The formation energy is relative to double hcp La, Ni's fitted energy, fcc Rh and O₂'s fitted energy.", "Our list of phases has no other structure of this formula, so none was compared.", "The relaxed crystal is itself among the listed phases, one from the Materials Project.", "Its gap is called direct or indirect in the zone of the magnetic cell, which is twice as large as the crystal's primitive cell and folds its bands.", "The calculation leaves out spin–orbit coupling, which is strong on Rh, and can change or remove the moments, and with them the order and any gap.", "r²SCAN+U can choose the wrong magnetic order, or give one to a crystal that really has none."], "caution": "Some of these results are doubtful; see the notes after them.", "structure": {"cell": {"a": 5.567, "b": 5.636, "c": 9.562, "beta": 125.03}, "sites": [["La", "4e", 0.2377, 0.0455, 0.7484], ["Ni", "2a", 0, 0, 0], ["Rh", "2d", 0.5, 0, 0.5], ["O", "4e", 0.1604, 0.2076, 0.4531], ["O", "4e", 0.2576, 0.7134, 0.4587], ["O", "4e", 0.3353, 0.0164, 0.2533]], "relaxed_in": "r²SCAN+U (U = 2.4 eV on Ni)", "before_relaxation": {"source": "a calculated one from the Materials Project", "space_group": "P2_1/c", "cell": {"a": 5.576, "b": 5.714, "c": 9.681, "beta": 125.11}, "sites": [["La", "4e", 0.2373, 0.0523, 0.7492], ["Ni", "2a", 0, 0, 0], ["Rh", "2d", 0.5, 0, 0.5], ["O", "4e", 0.158, 0.203, 0.4514], ["O", "4e", 0.2526, 0.7088, 0.4515], ["O", "4e", 0.3427, 0.0245, 0.2522]]}}, "values": {"formation_energy_eV_per_atom": -2.512, "energy_above_hull_meV_per_atom": 0, "band_gap_eV": 0.29, "gap_is_direct": true, "least_direct_gap_eV": 0.29, "density_g_per_cm3": 7.24, "volume_Å3_per_atom": 12.28, "magnetic_order": "antiferromagnetic", "kind_of_order_is_decided_in_this_method": true, "net_moment_μB_per_formula_unit": 0.0, "dimensions_of_bonding": 3, "is_polar": false, "nearest_neighbours_Å": {"Rh–O": 1.98, "Ni–O": 2.04, "La–O": 2.4}, "neighbours": {"La": "8 O at 2.40 to 2.76 Å [2 more O at 3.20 to 3.21 Å]", "Ni": "6 O (4 at 2.04 and 2 at 2.08 Å) [NiO₆ octahedron]", "Rh": "6 O (2 at 1.98, 2 at 1.99 and 2 at 2.04 Å) [RhO₆ octahedron]", "O1": "1 Rh at 2.04 Å, 1 Ni at 2.04 Å (Rh–O–Ni 152°) and 3 La (1 at 2.40, 1 at 2.63 and 1 at 2.76 Å)", "O2": "1 Rh at 1.99 Å, 1 Ni at 2.08 Å (Rh–O–Ni 153°) and 3 La (1 at 2.43, 1 at 2.67 and 1 at 2.76 Å)", "O3": "1 Rh at 1.98 Å, 1 Ni at 2.04 Å (Rh–O–Ni 153°) and 2 La at 2.41 and 2.52 Å"}, "shortest_distances_of_other_pairs_Å": {"La–Ni": 3.22, "La–Rh": 3.23, "La–La": 3.88, "Ni–Rh": 3.92}, "lowest_mixture_of_other_formulas": [{"formula": "La5Rh2O12", "space_group": "C2/m", "share_of_atoms": 0.633, "formation_energy_eV_per_atom": -2.885, "structure_is_from": "Alexandria"}, {"formula": "NiO", "space_group": "Fm-3m", "share_of_atoms": 0.2, "formation_energy_eV_per_atom": -1.234, "structure_is_from": "the Materials Project"}, {"formula": "LaRhO3", "space_group": "Pnma", "share_of_atoms": 0.167, "formation_energy_eV_per_atom": -2.478, "structure_is_from": "the Materials Project"}], "energy_above_that_mixture_meV_per_atom": -26}, "notes_on_the_results": {"notes": ["Through its 8 O, La shares faces with 1 Ni and 1 Rh, edges with 4 La, 2 Ni and 2 Rh, and corners with 6 La, 1 Ni and 1 Rh. Through its 6 O, Ni shares faces with 2 La, edges with 4 La, and corners with 2 La and 6 Rh. Through its 6 O, Rh shares faces with 2 La, edges with 4 La, and corners with 2 La and 6 Ni.", "In its magnetic order, a distortion shifts atoms by up to 0.02 Å, which is averaged out in the structure that is given.", "Occupations of the d shells' natural orbitals, out of 1 for each spin, with U = 2.4 eV on Ni: Ni, majority 1.00 × 2, 0.99, 0.98 × 2 and minority 0.99 × 3, 0.16, 0.15.", "The electrons with a U may settle in several states, and this is the lowest that a search found in this cell.", "The crystal has moments on Rh, which has no U, and in our tests on such compounds so narrow a gap in r²SCAN+U was typically a seventh of HSE06's."]}, "run_times": {"relaxation_and_ground_state": ["The learned potential PET-OMat, first guess at the structure, which DFT may not use (20 atoms): 8 s on 4 vCPUs (AMD EPYC).", "r²SCAN+U single point, 3 runs (20 atoms): from 14 s (72 k-points, light settings) to 30 s (36 k-points, spin-polarised) on 4 vCPUs (AMD EPYC), summing to 69 s.", "r²SCAN+U single point, 27 runs (spin-polarised): from 11 s (20 atoms, 72 k-points, light settings) to 75 s (40 atoms, 80 k-points) on 16 vCPUs (AMD EPYC), summing to 12 min.", "r²SCAN+U search for the lowest filling of the orbitals, 2 runs (spin-polarised, light settings): 78 s (40 atoms, 9 k-points) and 2.1 min (20 atoms, 12 k-points) on 4 vCPUs (AMD EPYC).", "r²SCAN+U relaxation, 3 runs (spin-polarised): from 53 s to 66 s (both of those: 20 atoms, 150 k-points, 7 steps) on 16 vCPUs (AMD EPYC), summing to 3.0 min.", "r²SCAN+U single point with band energies, 2 runs (40 atoms, 80 k-points, spin-polarised): 1.8 min (bands at 15 k-points) and 2.4 min (bands at 109 k-points) on 16 vCPUs (AMD EPYC).", "Together these used 5.5 vCPU-hours."]}}